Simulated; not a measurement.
{"reaction": "TaF4(OiPr) → TaF3(OiPr) + F", "what": "Loss of F from tetrafluoro(isopropoxo)tantalum as a radical, in the gas", "ligands": {"OiPr": "isopropoxo"}, "about": "Each species is calculated as one uncharged molecule in vacuum, in its lowest form found, whatever its form in a real solid, liquid or vapour. Molecules are chosen to fill series, and some have never been made.", "series": ["Loss of F from TaF4Z as a radical, in the gas"], "method": {"program": "The DFT code, in Gaussian basis sets, with all electrons and scalar relativity (X2C).", "structures": "Shapes, conformers and spins were searched with the learned potential OrbMol-v2. The lowest few of each spin were then relaxed in PBE0-D3(BJ), which also gave the harmonic vibrations. That used x2c-TZVPPall on C and H, and the energies' basis on other atoms.", "energies": "Single points on those structures, each with a search for lower electronic states, in x2c-TZVPPall (quadruple zeta from K on) with added diffuse functions, and with no counterpoise correction. Open shells are unrestricted, and so is a singlet where that lowers it. Each species has the spin that is lowest in ωB97M-V, which is the main method. ωB97M(2) is a double hybrid. Its second-order term can fail badly for a partly filled d shell, above all in the first row.", "CCSD(T)": "On restricted Hartree–Fock orbitals, in x2c-TZVPPall, plus MP2's change on going to x2c-QZVPPall with added diffuse functions. Hf to Hg instead have cc-pwCVTZ-PP and cc-pwCVQZ-PP, with core potentials. The valence is correlated, with any shells just under it, and the rest is frozen. It isn't extrapolated to a complete basis.", "thermal_terms": "An ideal gas at 1 bar, of rigid rotors with PBE0-D3(BJ)'s unscaled harmonic vibrations. The entropy of modes under about 100 cm⁻¹ is damped by Grimme's formula. Only one conformer counts, so entropies and free energies of floppy molecules are rough. All the methods share these terms, and the spin–orbit shift.", "charges_and_bond_orders": "Intrinsic charges and spin populations come from the DFT code's own form of intrinsic atomic orbitals, and bond orders are Wiberg–Mayer indices in similar orbitals.", "spin_orbit_coupling": "Its shift is that of self-consistent two-component PBE0, in a triple-zeta basis with spin–orbit core potentials on heavy atoms. A light degenerate radical has its first-order lowering instead, and a free F, Cl or Br atom has its hydride's shift plus that lowering (an atom's from the DFT code's built-in PBE atom)."}, "check_against_measurements": "On 30 measured transition metals' bond enthalpies (nearly all to F, Cl or methyl, and none of them to Zr or Hf), ωB97M-V is off by a mean of 18 kJ/mol (4.8%), and passes the marks that were set beforehand. Its changes between like molecules are 23% off, and 47 of the 49 clear ones have the right sign. The other methods' mean errors are PBE0-D3(BJ) 3.7%, r²SCAN-D4 6.2%, ωB97M(2) 5.3%, CCSD(T) 3.8% on 25. CCSD(T)'s leaves out 1 case with a free Cu atom or opposed spins, withheld by a rule made after this check showed that such values can be far off.", "check_of_the_search": "Of 139 random reactions that were searched again, with 2.5 times the effort and other random starts, 0 of 263 species and 2 of 32 saddles came out over 4 kJ/mol lower. The largest fall in a barrier was 41 kJ/mol (13%). The reaction enthalpies moved by a mean of 0.1 kJ/mol (0.04%). That leaves out 1 whose repeat hadn't ended.", "products_less_reactants": {"enthalpy_at_298_K_kJ_per_mol": {"ωB97M-V": 581.2, "PBE0-D3(BJ)": 570.9, "r²SCAN-D4": 588.7, "ωB97M(2)": 583.3, "CCSD(T)": 590.4}, "agreement": "The 5 values agree on its sign. They span 19 kJ/mol, or 3% of ωB97M-V's.", "its_parts_kJ_per_mol": {"ωB97M-V electronic energy": 587.9, "spin–orbit shift": -2.8, "PBE0-D3(BJ) zero-point energy": -6.9, "heating to 298 K": 3.0}, "PBE0-D3(BJ)_entropy_at_298_K_J_per_mol_K": 133, "ωB97M-V_Gibbs_energy_at_1_bar_kJ_per_mol": {"298 K": 542, "500 K": 514, "700 K": 486}, "D3(BJ)_dispersion's_part_of_PBE0's_value_kJ_per_mol": 2.5}, "the_broken_bond_in_PBE0-D3(BJ)": {"ligand": "F", "distances_Å": {"Ta–F": 1.885}, "bond_order": 0.76, "relaxed_force_constant_N_per_m": 390, "ligand's_intrinsic_charge_e": -0.5, "ligand's_Bader_charge_e": -0.69, "electronic_energy_to_part_the_unrelaxed_fragments_kJ_per_mol": 666, "their_relaxation_afterwards_kJ_per_mol": {"the rest": -89, "the ligand": 0}}, "ceilings_on_the_rate": {"method": "A rough ceiling, as no path was searched: the equilibrium constant, times the rate at which the two products would rejoin if every collision of hard spheres 5 Å across did so, and at most kT/h. A barrier to rejoining, a change of spin or the need to line up makes the real rate lower, perhaps by powers of ten. It's the forward rate alone, in the high-pressure limit, so a small molecule at a reactor's pressure can be far slower, and a surface far faster. The rates aren't checked against measurements, and an error of 10 kJ/mol changes one 8-fold at 300 °C. The methods share their entropies, whose error can be tenfold too, and isn't in the spread.", "200 °C": {"log10_of_the_rate_per_s": {"ωB97M-V": -47.2, "PBE0-D3(BJ)": -46.0, "r²SCAN-D4": -48.0, "ωB97M(2)": -47.4, "CCSD(T)": -48.2}, "spread_across_methods_in_powers_of_ten": 2.1, "in_ωB97M-V": {"set_by": "the products' parting", "ΔH_kJ_per_mol": 582, "log10_of_the_prefactor_of_exp(−ΔH/RT)_per_s": 17.0}}, "300 °C": {"log10_of_the_rate_per_s": {"ωB97M-V": -36.0, "PBE0-D3(BJ)": -35.0, "r²SCAN-D4": -36.6, "ωB97M(2)": -36.2, "CCSD(T)": -36.8}, "spread_across_methods_in_powers_of_ten": 1.8, "in_ωB97M-V": {"set_by": "the products' parting", "ΔH_kJ_per_mol": 582, "log10_of_the_prefactor_of_exp(−ΔH/RT)_per_s": 17.0}}, "400 °C": {"log10_of_the_rate_per_s": {"ωB97M-V": -28.1, "PBE0-D3(BJ)": -27.3, "r²SCAN-D4": -28.7, "ωB97M(2)": -28.3, "CCSD(T)": -28.8}, "spread_across_methods_in_powers_of_ten": 1.5, "in_ωB97M-V": {"set_by": "the products' parting", "ΔH_kJ_per_mol": 581, "log10_of_the_prefactor_of_exp(−ΔH/RT)_per_s": 17.0}}}, "species": [{"species": "TaF4(OiPr)", "name": "tetrafluoro(isopropoxo)tantalum", "formula": "C3H7F4OTa", "spin": "singlet", "starts_relaxed": {"by the learned potential": 32, "by DFT, until clearly higher": 4}, "in_PBE0-D3(BJ)": {"bonds_to_the_centre": [{"ligand": "F", "count": 2, "distances_Å": {"Ta–F": 1.885}, "bond_order": 0.76, "relaxed_force_constant_N_per_m": 390, "ligand's_intrinsic_charge_e": -0.5}, {"ligand": "F", "count": 2, "distances_Å": {"Ta–F": 1.866}, "bond_order": 0.8, "relaxed_force_constant_N_per_m": 406, "ligand's_intrinsic_charge_e": -0.48}, {"ligand": "OiPr", "count": 1, "distances_Å": {"Ta–O": 1.812}, "bond_order": 1.19, "relaxed_force_constant_N_per_m": 515, "ligand's_intrinsic_charge_e": -0.19}], "angles_degrees": {"F–Ta–F": [86, 87, 135, 161], "F–Ta–O": [99, 100, 112, 113]}, "centre's_charge_e": {"intrinsic": 2.15, "Bader": 3.19}, "dipole_moment_D": 4.93, "highest_filled_level_eV": -9.78, "orbital_gap_eV": 8.33, "zero_point_energy_kJ_per_mol": 281.2, "entropy_at_298_K_J_per_mol_K": 475, "strongest_harmonic_infrared_bands_[cm⁻¹,km/mol]": [[644, 247], [674, 195], [705, 119], [1073, 128], [1169, 446]], "atoms_Å": "Ta 0.000 0.000 0.000; F -1.101 -1.040 1.122; F -0.295 -1.317 -1.289; F 1.462 0.541 -1.056; F 1.129 0.184 1.473; C -2.329 2.741 -1.771; C -2.205 2.312 -0.328; C -3.432 1.608 0.203; O -1.081 1.439 -0.209; H -1.408 3.210 -2.117; H -3.143 3.460 -1.872; H -2.547 1.882 -2.407; H -1.968 3.176 0.299; H -4.284 2.288 0.181; H -3.670 0.738 -0.412; H -3.280 1.276 1.230"}}, {"species": "TaF3(OiPr)", "name": "trifluoro(isopropoxo)tantalum", "formula": "C3H7F3OTa", "spin": "doublet", "⟨S²⟩_in_ωB97M-V": 0.751, "starts_relaxed": {"by the learned potential": 24, "by DFT, until clearly higher": 3}, "in_PBE0-D3(BJ)": {"bonds_to_the_centre": [{"ligand": "F", "count": 3, "distances_Å": {"Ta–F": 1.871}, "bond_order": 0.82, "relaxed_force_constant_N_per_m": 438, "ligand's_intrinsic_charge_e": -0.49}, {"ligand": "OiPr", "count": 1, "distances_Å": {"Ta–O": 1.845}, "bond_order": 1.12, "relaxed_force_constant_N_per_m": 490, "ligand's_intrinsic_charge_e": -0.26}], "angles_degrees": {"F–Ta–F": [94, 140], "F–Ta–O": [99, 142]}, "centre's_charge_e": {"intrinsic": 1.73, "Bader": 2.63}, "centre's_intrinsic_spin_population": 0.96, "dipole_moment_D": 4.03, "highest_filled_level_eV": -5.81, "orbital_gap_eV": 3.76, "zero_point_energy_kJ_per_mol": 274.4, "entropy_at_298_K_J_per_mol_K": 449, "strongest_harmonic_infrared_bands_[cm⁻¹,km/mol]": [[657, 187], [678, 111], [1052, 110], [1175, 240], [1198, 108]], "atoms_Å": "Ta 0.000 0.000 0.000; F -0.885 -0.679 1.501; F -0.243 0.167 -1.847; F 1.142 -1.480 -0.155; C 1.936 3.188 0.227; C 0.604 2.987 0.916; C 0.717 2.942 2.423; O 0.002 1.788 0.456; H 1.815 3.193 -0.857; H 2.629 2.388 0.498; H 2.378 4.139 0.528; H -0.081 3.790 0.625; H -0.257 2.758 2.878; H 1.104 3.889 2.802; H 1.399 2.145 2.730"}}, {"species": "F", "name": "fluorine atom", "formula": "F", "smiles": "[F]", "spin": "doublet", "⟨S²⟩_in_ωB97M-V": 0.752}], "run_times": ["search over shapes, conformers and spins, with the learned potential OrbMol-v2, 2 runs (15 to 16 atoms): 45 to 83 s each on 4 vCPUs (AMD EPYC, Intel Xeon).", "PBE0-D3(BJ) relaxations and vibrations, in the DFT code, 2 runs (15 to 16 atoms): 706 to 1,139 s each on 8 vCPUs (AMD EPYC).", "single points in four functionals, with PBE0's charges and bond orders, in the DFT code, 2 runs (15 to 16 atoms): 159 to 309 s each on 8 vCPUs (AMD EPYC).", "PBE0-D3(BJ) relaxations and vibrations, in the DFT code (1 atoms): 4 s on 4 vCPUs (AMD EPYC).", "single points in four functionals, with PBE0's charges and bond orders, in the DFT code (1 atoms): 3 s on 4 vCPUs (AMD EPYC).", "PBE0 single points without and with spin–orbit coupling, in the DFT code, 2 runs (15 to 16 atoms): 16 to 86 s each on 8 vCPUs (AMD EPYC).", "CCSD(T) in a triple-zeta basis, and MP2 in a quadruple-zeta one, in the DFT code, 2 runs (15 to 16 atoms): 404 to 1,838 s each on 32 vCPUs (AMD EPYC).", "CCSD(T) in a triple-zeta basis, and MP2 in a quadruple-zeta one, in the DFT code, in which at least one calculation stopped for want of memory (15 atoms): 224 s on 16 vCPUs (AMD EPYC).", "PBE0 single points without and with spin–orbit coupling, in the DFT code (2 atoms): 3 s on 4 vCPUs (AMD EPYC).", "CCSD(T) in a triple-zeta basis, and MP2 in a quadruple-zeta one, in the DFT code (1 atoms): 4 s on 4 vCPUs (AMD EPYC).", "PBE0-D3(BJ) single points of the two unrelaxed fragments, in the DFT code (15 atoms): 28 s on 4 vCPUs (AMD EPYC)."]}